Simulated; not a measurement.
{"formula": "YCoAl3", "space_group": "Pnma", "property": "optical response and colour of a metal", "method": {"name": "r²SCAN", "program": "dft", "known_error": "In our tests on 21 metals, its reflectance near 633 nm missed the measured one by 4 percentage points in the median, but by 19 to 28 in copper, TiN and AuAl₂, and in an earlier test by 38 in VN."}, "notes": ["The spectrum is that of independent particles, without local fields or spin–orbit coupling. The free electrons' damping isn't calculated, but taken as 0.1 eV. The transitions between bands are smeared by 0.1 eV, and their lifetimes, which would smooth peaks and dips, are left out.", "A reflectance is a flat surface's at normal incidence, and the colour is that of its mirror reflection in daylight. They and ε are means over polarisations. The film is free-standing and has that mean ε, and the sunlight is AM1.5G. The sphere is far smaller than the wavelength, and a value for a range is a mean over photon energy. The dip is the lowest clear local minimum from 390 to 750 nm, and its place is only rough.", "The lowest plasmon is taken as the first energy at which ε₁ rises through zero with an ε₂ under 2, or under 5 if that zero is sharp. The strongest peak of energy loss can lie far higher. Over 8 eV ε₁ often grazes zero, so the plasmon can be many eV wide, and another zero could have counted. Its energy hasn't been tested against measurement.", "The remaining notes are on the crystal's structure and ground state.", "r²SCAN puts the magnetic metals Cr, Fe and Co too low in energy beside many of their compounds, so one that has been made can seem unstable, most of all where that element is among its competing phases."], "values": {"unscreened_plasma_energy_of_free_electrons_eV": 3.12, "least_unscreened_plasma_energy_over_polarisations_eV": 2.01, "polarisation_of_plasmon_and_onset": "along b", "lowest_plasmon_eV": 15.47, "interband_onset_eV": null, "reflectance_percent": {"450 nm": 49, "550 nm": 45, "633 nm": 41, "650 nm": 41}, "permittivity_at_633_nm": {"ε1": 4.8, "ε2": 13}, "dip_in_reflectance": {"wavelength_nm": 630, "reflectance_percent": 41}, "interband_ε2": {"0.5 eV": 59, "0.75 eV": 52, "1 eV": 36, "1.25 eV": 23, "1.5 eV": 16, "2 eV": 13, "3 eV": 15, "5 eV": 9.4}, "colour_CIELAB": {"L*": 73, "a*": -3, "b*": -5, "C*": 5}, "sunlight_absorbed_by_an_opaque_piece_percent": 45, "daylight_through_a_10_nm_film_percent": 28, "width_of_hyperbolic_range_eV": 0.0, "absorption_of_a_small_sphere_in_water_um2_per_um3": {"400 to 700 nm": 14, "700 to 1350 nm": 7.6}, "mean_interband_ε2_from_800_to_2500_nm": 36}, "structure": {"cell": {"a": 8.136, "b": 4.015, "c": 10.598}, "sites": [["Y", "4c", 0.1914, 0.25, 0.0105], ["Co", "4c", 0.118, 0.25, 0.3571], ["Al", "4c", 0.0482, 0.25, 0.5814], ["Al", "4c", 0.3499, 0.25, 0.7263], ["Al", "4c", 0.3913, 0.25, 0.2779]], "relaxed_in": "r²SCAN", "starting_structure": "a calculated one from the Alexandria database"}, "ground_state": {"method": "r²SCAN", "program": "dft", "energy_above_hull_meV_per_atom": 49, "magnetic_order": "none"}, "notes_on_the_results": {"notes": ["The free electrons' plasma energy is 3.12 eV (2.0 along a, 4.3 along b and 2.5 along c). The plasmon is given for light polarised along b, where the crystal conducts best. That polarisation's ε₁ first rises through zero at 1.67 eV, but with an ε₂ of 9.9 that is too damped to count as a plasmon. The lowest zero that is sharp, or has little loss, is the plasmon at 15.47 eV.", "Up to 8 eV, the mean ε₂ of the transitions between bands has a local peak of 17 at 2.5 eV. For light polarised along b, the ε₂ of the transitions between bands is already over 1 at 0.3 eV, the lowest energy that is looked at, so no onset is given. A clear window, in which it stays under 1 just above the plasmon, is looked for only where the plasmon lies under 5 eV.", "At 633 nm, depending on the polarisation, it reflects 46% along a, 38% along b and 39% along c, a contrast of 8 points.", "Between 0.5 and 5 eV, a small sphere of it in water absorbs with its most prominent peak at 1.77 eV, where its cross-section for each volume is 13 μm² per μm³ and ε is 1.9 + 10i for the polarisation that absorbs most. By 5 eV that cross-section has risen further, to 57. The sphere's plasmon needs ε₁ near −3.5 and a small ε₂.", "From 2.68 eV to 4.27 eV, ε₁ is negative for one polarisation and positive for another, and that is the widest of several such stretches. But to count as hyperbolic it has to be larger in size than ε₂ in both, and no such range is 0.05 eV wide. Within that stretch it comes nearest at 3.81 eV, where ε is −2.6 + 12i along a, −0.79 + 14i along b and 2.6 + 12i along c."]}, "run_times": {"this_property": ["r²SCAN single point with independent-particle optics (20 atoms, 168 k-points, 84-point k-mesh for the optics, 218 bands, k·p interpolation between the k-points): 63 s on 16 vCPUs (AMD EPYC)."]}}